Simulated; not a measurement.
{"formula": "CaIr4Si2", "space_group": "P4_2/mnm", "property": "optical response and colour of a metal", "method": {"name": "r²SCAN", "program": "dft", "known_error": "In our tests on 21 metals, its reflectance near 633 nm missed the measured one by 4 percentage points in the median, but by 19 to 28 in copper, TiN and AuAl₂, and in an earlier test by 38 in VN."}, "notes": ["The spectrum is that of independent particles, without local fields or spin–orbit coupling. The free electrons' damping isn't calculated, but taken as 0.1 eV. The transitions between bands are smeared by 0.1 eV, and their lifetimes, which would smooth peaks and dips, are left out.", "A reflectance is a flat surface's at normal incidence, and the colour is that of its mirror reflection in daylight. They and ε are means over polarisations. The film is free-standing and has that mean ε, and the sunlight is AM1.5G. The sphere is far smaller than the wavelength, and a value for a range is a mean over photon energy.", "The lowest plasmon is taken as the first energy at which ε₁ rises through zero with an ε₂ under 2, or under 5 if that zero is sharp. The strongest peak of energy loss can lie far higher. Over 8 eV ε₁ often grazes zero, so the plasmon can be many eV wide, and another zero could have counted. Its energy hasn't been tested against measurement."], "structure": {"cell": {"a": 7.583, "c": 3.822}, "sites": [["Ca", "2a", 0, 0, 0], ["Ir", "8i", 0.163, 0.5748, 0], ["Si", "4f", 0.2724, 0.2724, 0]], "relaxed_in": "r²SCAN", "starting_structure": "a calculated one from the Alexandria database"}, "values": {"unscreened_plasma_energy_of_free_electrons_eV": 3.33, "least_unscreened_plasma_energy_over_polarisations_eV": 2.85, "polarisation_of_plasmon_and_onset": "along c", "lowest_plasmon_eV": 16.48, "interband_onset_eV": null, "reflectance_percent": {"450 nm": 54, "550 nm": 50, "633 nm": 51, "650 nm": 51}, "permittivity_at_633_nm": {"ε1": 7.9, "ε2": 21}, "interband_ε2": {"0.5 eV": 43, "0.75 eV": 27, "1 eV": 23, "1.25 eV": 23, "1.5 eV": 23, "2 eV": 21, "3 eV": 20, "5 eV": 6.7}, "colour_CIELAB": {"L*": 76, "a*": 2, "b*": -3, "C*": 4}, "sunlight_absorbed_by_an_opaque_piece_percent": 47, "daylight_through_a_10_nm_film_percent": 21, "width_of_hyperbolic_range_eV": 0.0, "absorption_of_a_small_sphere_in_water_um2_per_um3": {"400 to 700 nm": 11, "700 to 1350 nm": 4.6}, "mean_interband_ε2_from_800_to_2500_nm": 26}, "ground_state": {"method": "r²SCAN", "program": "dft", "energy_above_hull_meV_per_atom": 91, "magnetic_order": "none"}, "notes_on_the_results": {"notes": ["The free electrons' plasma energy is 3.33 eV (2.8 across c and 4.1 along c). The plasmon is given for light polarised along c, where the crystal conducts best. That polarisation's ε₁ first rises through zero at 0.74 eV, but with an ε₂ of 31 that is too damped to count as a plasmon. The lowest zero that is sharp, or has little loss, is the plasmon at 16.48 eV.", "For light polarised along c, the ε₂ of the transitions between bands is already over 1 at 0.3 eV, the lowest energy that is looked at, so no onset is given. A clear window, in which it stays under 1 just above the plasmon, is looked for only where the plasmon lies under 5 eV.", "At 633 nm, depending on the polarisation, it reflects 50% across c and 52% along c, a contrast of 2 points.", "The absorption of a small sphere of it in water has no strong, clear peak between 0.5 and 5 eV, but rises to 67 μm² per μm³ by 5 eV. The sphere's plasmon needs ε₁ near −3.5 and a small ε₂.", "From 3.80 eV to 4.22 eV, ε₁ is negative for one polarisation and positive for another, and that is the widest of several such stretches. But to count as hyperbolic it has to be larger in size than ε₂ in both, and no such range is 0.05 eV wide. Within that stretch it comes nearest at 3.96 eV, where ε is −3.9 + 13i across c and 0.48 + 10i along c."]}, "run_times": {"this_property": ["r²SCAN single point with independent-particle optics (14 atoms, 256 k-points, 205 bands, k·p interpolation between the k-points): 2.2 min on 4 vCPUs (AMD EPYC)."]}}